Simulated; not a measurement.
{"formula": "Mo2N", "space_group": "I4_1/amd", "property": "surface energy and work function", "of": {"face": "(1 0 1)", "termination": "MoN, with Mo at 0.96 Å beneath it as cut"}, "method": {"name": "r²SCAN on a slab", "program": "dft", "known_error": "In our r²SCAN tests, work functions were 0.2 eV too low on average and up to 0.7 (37 faces of 16 crystals), and five elements' mean surface energies within 21% of measurement; compounds' are untested."}, "notes": ["The surface stress is rough: in our test on one face of a metal, it went from 0.8 to 1.9 N/m with the mesh and the thickness.", "The cut breaks 52.3 Mo–Mo (2.76 to 3.06 Å) and 20.9 Mo–N (2.09 to 2.13 Å) bonds per nm², for the two new faces together.", "The slab is bare and stoichiometric. A learned potential (PET-OMat) chose its cut and starting positions, from which r²SCAN relaxed it, with its middle held. A reconstruction may have been missed, and no other thickness was tried.", "The remaining notes are on the crystal's structure and ground state.", "A real form can lie above another if it is made at high pressure or temperature. DFT can also misrank two forms, as r²SCAN puts rutile above anatase, and hcp Co above bcc."], "caution": "The crystal's structure or ground state is in some doubt; see the notes after the results.", "values": {"surface_energy_J_per_m2": 2.31, "work_function_eV": 3.87, "tensile_surface_stress_averaged_over_directions_N_per_m": 5.2, "outer_atoms_move_out_from_slab_middle_A": {"Mo": -0.15, "N": -0.02}}, "measured": ["Measured on Mo2N (phase not stated): work function 5.33 eV."], "structure": {"origin_choice": 2, "cell": {"a": 4.256, "c": 7.92}, "sites": [["Mo", "8e", 0, 0.25, 0.1389], ["N", "4a", 0, 0.75, 0.125]], "relaxed_in": "r²SCAN", "starting_structure": "a measured one from the Crystallography Open Database", "slab": {"atoms": 24, "thickness_A": 15.0, "surface_cell": {"a": 4.26, "b": 4.97, "gamma": 115.3}}}, "ground_state": {"method": "r²SCAN", "program": "dft", "energy_above_hull_meV_per_atom": 44, "magnetic_order": "none"}, "notes_on_the_results": {"notes": ["The remaining notes are on the crystal's structure and ground state.", "Another structure of this formula, one built by analogy with a form of Tc₂N, in space group P6_3/mmc, lies 25 meV per atom below the crystal."]}, "run_times": {"this_property": ["The learned potential PET-OMat, first guess at the structure, which DFT may not use (6 atoms): 10 s on 4 vCPUs (AMD EPYC).", "The learned potential PET-OMat, screening and relaxations of candidate slabs, 3 runs (at most 112 atoms): from 36 s (1 face) to 2.9 min (12 faces) on 16 vCPUs, summing to 4.2 min.", "r²SCAN relaxation in a fixed cell, 3 runs (cell with vacuum): from 2.7 min (24 atoms, 81 k-points, 5 steps) to 4.0 min (30 atoms, 64 k-points, 6 steps) on 16 vCPUs, summing to 9.7 min.", "r²SCAN single point, 3 runs (cell with vacuum): from 38 s (24 atoms, 169 k-points) to 72 s (30 atoms, 121 k-points) on 16 vCPUs (Intel Xeon), summing to 2.5 min.", "r²SCAN single point, 3 runs (6 atoms): from 12 s (2,662 k-points) to 23 s (3,042 k-points) on 4 vCPUs (AMD EPYC), summing to 56 s.", "Together these used 4.5 vCPU-hours.", "These runs were for 3 cuts of its faces together."]}}